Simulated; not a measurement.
{"reaction": "[TaO(OH)₃(H₂O)₂] + C₆H₁₅NO₃ ⇌ [Ta(C₆H₁₂NO₃)(OH)₂] + 4 H₂O", "what": "Exchange of hydroxide, oxide or water for C₆H₁₅NO₃, to give Ta(V) with 1 × triethanolamine, at a net charge of 0", "ligand": {"name": "triethanolamine", "as_a_neutral_molecule": "C₆H₁₅NO₃", "SMILES_without_its_movable_protons,_and_with_its_donors_numbered": "[N:1](CC[O-:2])(CC[O-:3])CC[O-:4]"}, "about": "An equilibrium in water at 25 °C and infinite dilution, of the sort that decides what wet etches, cleans and polishes dissolve and keep in solution. A complex here has one central atom, and is given in its lowest form found, with whatever number of bound waters that has. Ions and ligands are crossed to fill series, so many of these species would really precipitate, polymerise or react further, or form too slowly to be seen, and none of that is considered.", "series": ["Exchange of hydroxide, oxide or water for C₆H₁₅NO₃, to give M(V) with 1 × triethanolamine, at a net charge of 0", "Exchange of hydroxide, oxide or water for L, with a charge of 0, to give Ta(V) with 1 × L, at a net charge of 0", "Exchange of hydroxide, oxide or water for C₆H₁₅NO₃, to give Ta(V) with n × triethanolamine, at a net charge of 0", "Exchange of hydroxide, oxide or water for C₆H₁₅NO₃, to give Ta(V) with 1 × triethanolamine, at a net charge of q"], "method": {"solvent": "There are two models of the water, both inside a continuum. The fuller one gives each solute 12 explicit outer waters, beyond any that are bound to its centre. The other has no outer waters. The continuum has no hydrogen bonds, and hydrates small or highly charged ions too weakly, so without outer waters a reaction that neutralises charge is often too favourable by many powers of ten.", "structures": "The learned potential OrbMol-v2, with a cheap continuum and corrections from DFT, searched the number of bound waters, the donors, the protons' places, the shape and the conformation. The lowest forms were then relaxed in B3LYP-D4 by PySCF, in C-PCM water with SMD's radii, with def2-SVP on H to F, def2-TZVP on heavier atoms (less the main groups' f functions), and diffuse functions on N, chalcogens and halogens. They were ranked by their free energy in ωB97M-V, the main method, less 8 kJ/mol for each bound water, which is our estimate of its gain from outer waters. The lowest was given outer waters, as were any close second and any likely form with one or two more bound waters, which may last only among outer ones. The lowest of those was then taken, by that method and the potential's vibrations, or by DFT's own where those were in doubt. It's used in every method. The model with no outer waters uses the form from which that cluster was begun, which needn't be its own lowest. Except under its clusters, a species is described below as it is with no outer waters.", "outer_waters": "The learned potential searched about 250 arrangements of the outer waters on that form, and B3LYP-D4 relaxed the whole of the likeliest cluster in which the solute keeps its protons and ligands. Its vibrations are from one-sided differences of DFT's forces, less the potential's estimate of their anharmonic error. A solute X has the chemical potential of X(H₂O)₁₂, less that of (H₂O)₁₂ at a twelfth of the liquid's concentration. One minimum so stands for the liquid's many arrangements. Bound waters may come off as it relaxes, which leaves more than 12 outer ones, and those further ones are subtracted at water's own chemical potential. The solute's conformation isn't searched again among the waters, so it may keep an inner hydrogen bond that they would really open. A free ligand, or an ion with only water's ligands, usually has the mean of two or three independent searches. Any CCSD(T) value with outer waters is ωB97M-V's, plus what CCSD(T) changes in the reaction without them, in which each proton is for this counted as H₃O⁺ less H₂O. There is none if a species has another form among the waters.", "free_energies": "All methods share the terms for nuclear motion: a rigid rotor with B3LYP-D4's unscaled harmonic vibrations, from differences of its forces, with Grimme's free-rotor entropy for modes under about 100 cm⁻¹. Small imaginary wavenumbers, which waters' nearly free turns often give, count as real. The terms include the spin's multiplicity and the symmetry number, which for a complex and its clusters is that of its donors on the nearest ideal polyhedron, halved if it's chiral and its ligand isn't. A linear complex has the whole molecule's, if that is larger. Other forms, conformers and orbital degeneracy aren't counted. Solutes are at 1 mol/L, and water is the pure liquid.", "stand_ins": "So it searched again, with a closed-shell element standing in for the centre, for the outer waters of [TaO(OH)₃(H₂O)₂], and for the outer waters of [Ta(C₆H₁₂NO₃)(OH)₂]. DFT relaxed both results with the real element, and the second was taken if it was clearly lower or a new form.", "energies": "Final energies are single points by PySCF, in the def2-TZVPD basis with density fitting, in SMD's continuum of water at 25 °C, with SMD18's radii for Br and I and at least 2 Å for each metal. Elements past Kr have def2's scalar-relativistic core potentials, and there is no other relativity, no spin–orbit coupling and no counterpoise correction. The second continuum is C-PCM, with 1.2 times the van der Waals radii (1.32 Å for H, and at least 2.4 Å for metals) and no surface tensions. The values in a vacuum are on the same structures. There most ions with two or more negative charges don't bind their last electrons, which only the basis holds in. CCSD(T) is a composite estimate of its basis limit in a vacuum, with ωB97M-V's solvation energy added: Hartree–Fock in quadruple zeta, MP2's correlation extrapolated from triple and quadruple zeta (both by PySCF), and Psi4's DLPNO-CCSD(T) less its local MP2 in triple zeta, with its normal cut-offs, but for a tight one on pairs and looser ones on triples. The bases are jun-cc-pV(n+d)Z for H, B to F and Al to Cl, cc-pwCVnZ for the d block, and aug-cc-pwCVnZ less its highest diffuse shell for the heavier p block, with core potentials from Cu on. The d block's outer cores and the heavier p block's d shells are correlated, and other cores are frozen. On 14 small reactions of ours, the local approximation was 0.014 eV (0.6% of their mean size) from canonical CCSD(T) on average, and at most 0.04 eV (3%), and bound every complex a little too weakly. The local approximation can err more for a metal's oxo ions than for other species. On seven such reactions it was within 0.04 eV of canonical CCSD(T) for four, and off by 1.0, 2.2 and 2.3 powers of ten for the rest, the last being for HMnO₄'s pKa with no outer waters, which it puts at −2.0 against the canonical −4.3 (about 50% off).", "water": "With outer waters, a water molecule's chemical potential is the step from (H₂O)₁₂ to (H₂O)₁₃, by the means of about 16 searches of each. Without them, it's that of one molecule in the continuum, at 55.34 mol/L.", "properties": "Charges, spins and Wiberg's bond orders are of ωB97M-V's orbitals in SMD, in intrinsic atomic orbitals that are built on the free atoms' Hartree–Fock orbitals. The frontier levels are that calculation's too, where the lowest empty one is often a diffuse state, and the dipole is about the centre of mass.", "tests": "Of 464 species that were searched again with twice the starts, 13 came out over 14 kJ/mol lower with outer waters, which is 2.5 powers of ten in a constant, and 13 as much higher. The largest fall was 25 kJ/mol. Of 925 searches of outer waters on ions that had several, 1 ended over 25 kJ/mol above their middle one, or the lower of two. Such a stray is left out, but wouldn't be noticed in a complex with a ligand, which nearly always has only one. In 189 reactions with no outer waters, ωB97M-V/def2-QZVPPD was 2.9 kJ/mol from the main method on average (4.2% of their free energies' mean size). In 189 reactions with no outer waters, ωB97M-V by Psi4 was 0.9 kJ/mol from the main method on average (1.3% of their free energies' mean size).", "runs": "The runs below include those on rival forms, whose warnings needn't apply to the forms that are used."}, "results": [{"model": "with 12 outer waters", "equation": "[TaO(OH)₃(H₂O)₂] + C₆H₁₅NO₃ ⇌ [Ta(C₆H₁₂NO₃)(OH)₂] + 4 H₂O", "known_error": "We found too few measured constants of this sort to check it. As a rough guide, this is the check of our binding constants. Against 553 binding constants that were measured, or follow from measured constants, ωB97M-V's values with 12 outer waters were 2.5 powers of ten off on average (50% of their mean size), with a mean error of +1.8.", "scatter": "Independent searches of one solute's outer waters scatter by about 6 kJ/mol, which here is a standard deviation of about 1.4 in the value.", "log₁₀ K of exchange": {"ωB97M-V": 8.7, "PBE0-D3(BJ)": 11.0, "r²SCAN-D4": 9.1, "CCSD(T)": 7.7}, "agreement": "The 4 methods agree in sign, and span 3.3, or 38% of ωB97M-V's value. They share the structures and the model of the water, whose errors aren't in that spread."}, {"model": "with no outer waters", "equation": "[TaO(OH)₃(H₂O)₂] + C₆H₁₅NO₃ ⇌ [Ta(C₆H₁₂NO₃)(OH)₂] + 4 H₂O", "known_error": "We found too few measured constants of this sort to check it. As a rough guide, this is the check of our binding constants. Against 553 binding constants that were measured, or follow from measured constants, ωB97M-V's values with no outer waters were 9.3 powers of ten off on average (185% of their mean size), with a mean error of +9.3.", "log₁₀ K of exchange": {"ωB97M-V": 15.0, "PBE0-D3(BJ)": 15.7, "r²SCAN-D4": 14.4, "LC-ωPBE-D3(BJ)": 17.5, "CCSD(T)": 14.0}, "agreement": "The 5 methods agree in sign, and span 3.5, or 23% of ωB97M-V's value. They share the structures and the model of the water, whose errors aren't in that spread.", "in_another_continuum": {"ωB97M-V in C-PCM": 16.9}}], "free_energy's_parts_kJ_per_mol": {"ωB97M-V energy in a vacuum": -115.4, "ωB97M-V SMD solvation": 90.8, "B3LYP-D4 nuclear motion, with spin and symmetry": -61.3, "total with no outer waters": -85.9, "ωB97M-V change to the model with outer waters": 36.2, "total with 12 outer waters": -49.7}, "species": [{"species": "[TaO(OH)₃(H₂O)₂]", "spin": "singlet", "coordination_number": 6, "shape": "distorted octahedral", "opposite_each_other": ["H₂O and O", "H₂O and OH", "OH and OH"], "bonds_to_the_centre": [{"donor": "O", "B3LYP-D4_lengths_Å": [1.771], "ωB97M-V_bond_orders": [1.7]}, {"donor": "OH", "B3LYP-D4_lengths_Å": [1.96, 1.98, 1.981], "ωB97M-V_bond_orders": [0.83, 0.78, 0.77]}, {"donor": "H₂O", "B3LYP-D4_lengths_Å": [2.268, 2.445], "ωB97M-V_bond_orders": [0.3, 0.19]}], "ωB97M-V_charges_e": {"Ta": 1.89, "OH, on average": -0.46, "H₂O, on average": 0.16, "O": -0.81}, "most_positive_proton": {"on": "O", "ωB97M-V_charge_e": 0.441, "B3LYP-D4_bond_length_Å": 0.971}, "ωB97M-V_levels_eV": {"highest filled": -10.552, "lowest empty": 0.612}, "ωB97M-V_dipole_D": 18.75, "ωB97M-V_SMD_solvation_energy_kJ_per_mol": -246.6, "CCSD_T1_diagnostic": 0.0189, "B3LYP-D4_zero_point_energy_kJ_per_mol": 237.2, "symmetry_number": 1, "searched": {"relaxations by the learned potential": 264, "constitutions ranked by DFT": 14, "forms that DFT began to relax": 7}, "other_forms": [{"form": "[Ta(OH)₅(H₂O)]", "spin": "singlet", "shape": "octahedral", "donors": {"OH": 5, "H₂O": 1}, "free_energy_above_it_with_no_outer_waters_kJ_per_mol": {"ωB97M-V": -6.3, "PBE0-D3(BJ)": -4.6, "r²SCAN-D4": -7.1, "LC-ωPBE-D3(BJ)": -8.1}}, {"form": "[Ta(OH)₅]", "spin": "singlet", "shape": "trigonal bipyramidal", "donors": {"OH": 5}, "free_energy_above_it_with_no_outer_waters_kJ_per_mol": {"ωB97M-V": 4.1, "PBE0-D3(BJ)": -0.4, "r²SCAN-D4": 3.8, "LC-ωPBE-D3(BJ)": -0.5}}], "forms_compared_with_outer_waters": {"about": "Each is from its own search, and as DFT left it. Their free energies are by ωB97M-V and the learned potential's vibrations, and are unsure by about 10 kJ/mol. ", "forms": [{"form": "[TaO(OH)₃(H₂O)₂]", "spin": "singlet", "shape": "octahedral", "donors": {"OH": 3, "H₂O": 2, "O": 1}, "free_energy_kJ_per_mol": 0}, {"form": "[Ta(OH)₅(H₂O)]", "spin": "singlet", "shape": "octahedral", "donors": {"OH": 5, "H₂O": 1}, "free_energy_kJ_per_mol": 1}]}, "its_clusters_with_outer_waters": [{"hydrogen_bonds_given_to_the_outer_waters": 6, "hydrogen_bonds_taken_from_them": 4, "ωB97M-V_charge_on_them_e": 0.1, "B3LYP-D4_bonds_to_the_centre_Å": {"O": [1.796], "OH": [1.96, 1.962, 2.007], "H₂O": [2.196, 2.381]}, "ωB97M-V_chemical_potential_less_that_with_no_outer_waters_kJ_per_mol": -24.8}, {"hydrogen_bonds_given_to_the_outer_waters": 7, "hydrogen_bonds_taken_from_them": 6, "ωB97M-V_charge_on_them_e": 0.1, "B3LYP-D4_bonds_to_the_centre_Å": {"O": [1.787], "OH": [1.928, 1.988, 2.009], "H₂O": [2.242, 2.423]}, "ωB97M-V_chemical_potential_less_that_with_no_outer_waters_kJ_per_mol": -14.5}]}, {"species": "C₆H₁₅NO₃", "spin": "singlet", "the_ligands'_movable_protons_are_on": {"alcohol O": 3}, "most_positive_proton": {"on": "O", "ωB97M-V_charge_e": 0.411, "B3LYP-D4_bond_length_Å": 0.968}, "ωB97M-V_most_negative_donor's_charge_e": -0.67, "ωB97M-V_levels_eV": {"highest filled": -8.46, "lowest empty": 1.077}, "ωB97M-V_dipole_D": 6.07, "ωB97M-V_SMD_solvation_energy_kJ_per_mol": -57.6, "CCSD_T1_diagnostic": 0.0104, "B3LYP-D4_zero_point_energy_kJ_per_mol": 579.6, "symmetry_number": 1, "searched": {"relaxations by the learned potential": 220, "constitutions ranked by DFT": 2, "forms that DFT began to relax": 4}, "its_clusters_with_outer_waters": [{"hydrogen_bonds_given_to_the_outer_waters": 1, "hydrogen_bonds_taken_from_them": 5, "ωB97M-V_charge_on_them_e": -0.24, "ωB97M-V_chemical_potential_less_that_with_no_outer_waters_kJ_per_mol": 10.8}, {"hydrogen_bonds_given_to_the_outer_waters": 1, "hydrogen_bonds_taken_from_them": 5, "ωB97M-V_charge_on_them_e": -0.21, "ωB97M-V_chemical_potential_less_that_with_no_outer_waters_kJ_per_mol": 9.1}, {"hydrogen_bonds_given_to_the_outer_waters": 1, "hydrogen_bonds_taken_from_them": 5, "ωB97M-V_charge_on_them_e": -0.22, "ωB97M-V_chemical_potential_less_that_with_no_outer_waters_kJ_per_mol": 4.8}]}, {"species": "[Ta(C₆H₁₂NO₃)(OH)₂]", "spin": "singlet", "coordination_number": 6, "shape": "distorted octahedral", "opposite_each_other": ["OH and alcohol O of C₆H₁₂NO₃", "OH and amine N of C₆H₁₂NO₃"], "bonds_to_the_centre": [{"donor": "alcohol O of C₆H₁₂NO₃", "B3LYP-D4_lengths_Å": [1.949, 1.962, 1.995], "ωB97M-V_bond_orders": [0.85, 0.82, 0.74]}, {"donor": "amine N of C₆H₁₂NO₃", "B3LYP-D4_lengths_Å": [2.384], "ωB97M-V_bond_orders": [0.32]}, {"donor": "OH", "B3LYP-D4_lengths_Å": [1.943, 1.991], "ωB97M-V_bond_orders": [0.9, 0.79]}], "ωB97M-V_charges_e": {"Ta": 1.94, "C₆H₁₂NO₃": -1.08, "OH, on average": -0.43}, "most_positive_proton": {"on": "O", "ωB97M-V_charge_e": 0.417, "B3LYP-D4_bond_length_Å": 0.969}, "ωB97M-V_levels_eV": {"highest filled": -9.672, "lowest empty": 0.837}, "ωB97M-V_dipole_D": 9.57, "ωB97M-V_SMD_solvation_energy_kJ_per_mol": -90.2, "CCSD_T1_diagnostic": 0.0164, "B3LYP-D4_zero_point_energy_kJ_per_mol": 565.5, "symmetry_number": 1, "searched": {"relaxations by the learned potential": 264, "constitutions ranked by DFT": 32, "forms that DFT began to relax": 9}, "other_forms": [{"form": "[Ta(C₆H₁₂NO₃)(OH)₂(H₂O)]", "spin": "singlet", "shape": "pentagonal bipyramidal", "donors": {"amine N of C₆H₁₂NO₃": 1, "alcohol O of C₆H₁₂NO₃": 3, "OH": 2, "H₂O": 1}, "free_energy_above_it_with_no_outer_waters_kJ_per_mol": {"ωB97M-V": 23.9, "PBE0-D3(BJ)": 31.2, "r²SCAN-D4": 23.8, "LC-ωPBE-D3(BJ)": 30.0}}, {"form": "[Ta(C₆H₁₃NO₃)(OH)₃]", "spin": "singlet", "shape": "pentagonal bipyramidal", "donors": {"amine N of C₆H₁₃NO₃": 1, "alcohol O of C₆H₁₃NO₃": 2, "alcohol OH of C₆H₁₃NO₃": 1, "OH": 3}, "the_ligands'_movable_protons_are_on": {"alcohol O, bound to the centre": 1}, "free_energy_above_it_with_no_outer_waters_kJ_per_mol": {"ωB97M-V": 25.8, "PBE0-D3(BJ)": 35.1, "r²SCAN-D4": 28.0, "LC-ωPBE-D3(BJ)": 31.3}}], "B3LYP-D4_harmonic_wavenumbers_cm⁻¹": "80 98 121 161 178 194 208 213 240 242 258 283 303 337 368 400 424 449 465 472 505 517 568 575 584 626 639 646 764 876 879 918 934 943 1022 1046 1067 1079 1089 1092 1113 1168 1176 1237 1251 1259 1264 1281 1316 1356 1364 1380 1384 1395 1406 1449 1456 1466 1474 1476 1489 3024 3025 3035 3050 3054 3065 3070 3081 3082 3128 3133 3136 3813 3817", "B3LYP-D4_atoms_Å": "Ta 0.000 0.000 0.000; N -1.958 -0.217 -1.343; C -2.049 0.977 -2.235; C -0.679 1.644 -2.397; O -0.017 1.629 -1.151; C -1.773 -1.489 -2.084; C -0.327 -1.571 -2.577; O 0.529 -1.026 -1.586; C -3.086 -0.266 -0.375; C -2.819 0.761 0.724; O -1.457 0.672 1.106; H -2.734 1.694 -1.767; H -2.475 0.691 -3.210; H -0.067 1.122 -3.152; H -0.819 2.680 -2.748; H -1.965 -2.307 -1.377; H -2.488 -1.574 -2.919; H -0.193 -1.018 -3.521; H -0.063 -2.624 -2.771; H -4.054 -0.085 -0.871; H -3.103 -1.274 0.062; H -3.027 1.787 0.372; H -3.471 0.565 1.590; O -0.279 -1.753 0.903; O 1.626 0.554 0.907; H 0.070 -2.558 0.494; H 2.152 1.337 0.684", "its_clusters_with_outer_waters": [{"hydrogen_bonds_given_to_the_outer_waters": 2, "hydrogen_bonds_taken_from_them": 6, "ωB97M-V_charge_on_them_e": -0.19, "B3LYP-D4_bonds_to_the_centre_Å": {"alcohol O of C₆H₁₂NO₃": [1.953, 1.969, 2.056], "amine N of C₆H₁₂NO₃": [2.374], "OH": [1.897, 1.967]}, "ωB97M-V_chemical_potential_less_that_with_no_outer_waters_kJ_per_mol": -11.4}], "the_first_cluster's_B3LYP-D4_atoms_Å": "Ta 0.000 0.000 0.000; N -2.152 -0.157 -0.991; C -2.318 0.959 -1.971; C -0.965 1.477 -2.453; O -0.074 1.547 -1.353; C -2.183 -1.502 -1.621; C -0.854 -1.755 -2.330; O 0.198 -1.208 -1.543; C -3.107 -0.029 0.142; C -2.616 1.089 1.057; O -1.209 0.962 1.196; H -2.843 1.775 -1.461; H -2.945 0.630 -2.814; H -0.538 0.825 -3.231; H -1.099 2.477 -2.897; H -2.311 -2.234 -0.814; H -3.033 -1.596 -2.316; H -0.833 -1.295 -3.331; H -0.701 -2.839 -2.457; H -4.132 0.162 -0.215; H -3.100 -0.980 0.689; H -2.844 2.086 0.644; H -3.099 1.013 2.043; O -0.261 -1.562 1.165; O 1.750 0.510 0.524; H 0.250 -2.403 1.033; H 2.381 1.298 0.593; O 1.354 -3.747 0.928; H 1.998 -3.498 1.632; H 1.800 -3.514 0.082; O -0.236 2.989 2.715; H 0.695 2.827 2.990; H -0.493 2.209 2.168; O -0.273 -0.991 3.868; H -0.419 -1.175 2.910; H -0.774 -0.170 4.077; O 2.273 -0.278 3.207; H 1.368 -0.504 3.548; H 2.119 -0.101 2.253; O 3.065 -2.932 2.967; H 2.869 -1.970 3.077; H 4.006 -2.974 2.741; O 2.303 2.227 -2.497; H 2.985 1.604 -2.206; H 1.474 1.922 -2.047; O 3.381 2.494 0.917; H 3.082 3.277 0.392; H 3.127 2.670 1.850; O 2.369 -2.871 -1.521; H 1.643 -2.204 -1.580; H 3.180 -2.351 -1.424; O 2.438 4.438 -0.786; H 2.473 3.756 -1.496; H 1.496 4.399 -0.491; O 2.388 2.453 3.507; H 2.747 2.788 4.342; H 2.413 1.465 3.568; O -1.562 1.395 4.615; H -1.330 1.611 5.531; H -1.110 2.077 4.067; O -0.189 3.980 -0.032; H -0.203 3.097 -0.476; H -0.188 3.773 0.924"}], "run_times": ["a search by a learned potential (OrbMol-v2, with a cheap continuum), with single points by B3LYP-D4 in C-PCM water in PySCF, 2 runs (3 to 14 atoms): 18 to 81 s each on 8 vCPUs (AMD EPYC, Intel Xeon).", "relaxation of the likeliest forms by B3LYP-D4 in C-PCM water, in PySCF, 2 runs (14 to 25 atoms): 254 to 387 s each on 8 vCPUs (AMD EPYC).", "a search by a learned potential (OrbMol-v2, with a cheap continuum), with single points and forces by B3LYP-D4 in C-PCM water in PySCF (20 atoms): 181 s on 8 vCPUs (AMD EPYC).", "relaxation of the likeliest forms by B3LYP-D4 in C-PCM water, in PySCF, 2 runs (3 to 11 atoms): 17 to 43 s each on 4 vCPUs (AMD EPYC, Intel Xeon).", "vibrations by B3LYP-D4 in C-PCM water, in PySCF, 2 runs (3 to 11 atoms): 5 to 230 s each on 4 vCPUs (AMD EPYC, Intel Xeon).", "def2-TZVPD single points in PySCF, in four functionals in SMD water, and in ωB97M-V also in C-PCM and a vacuum, 9 runs (3 to 25 atoms): 11 to 712 s each on 4 vCPUs (AMD EPYC, Intel Xeon).", "vibrations by B3LYP-D4 in C-PCM water, in PySCF, 6 runs (14 to 30 atoms): 143 to 1,452 s each on 16 vCPUs (AMD EPYC, Intel Xeon).", "a search for forms with more bound waters by a learned potential (OrbMol-v2, with a cheap continuum), with single points by B3LYP-D4 in C-PCM water in PySCF, 2 runs (17 to 30 atoms): 41 to 77 s each on 8 vCPUs (AMD EPYC).", "a search of outer waters by a learned potential (OrbMol-v2, with a cheap continuum), 8 runs (50 to 63 atoms): 566 to 1,669 s each on 32 vCPUs (AMD EPYC, Intel Xeon).", "relaxation with outer waters by B3LYP-D4 in C-PCM water, in PySCF, 11 runs (50 to 61 atoms): 409 to 903 s each on 16 vCPUs (AMD EPYC, Intel Xeon).", "a search of outer waters by a learned potential (OrbMol-v2, with a cheap continuum), with a closed-shell stand-in for the centre, 5 runs (50 to 63 atoms): 758 to 1,394 s each on 32 vCPUs (AMD EPYC, Intel Xeon).", "def2-TZVPD single points in PySCF, in three functionals in SMD water, 4 runs (50 atoms): 920 to 1,145 s each on 16 vCPUs (AMD EPYC).", "vibrations with outer waters by B3LYP-D4 in C-PCM water, in PySCF, 16 runs (50 to 63 atoms): 1,331 to 3,348 s each on 32 vCPUs (AMD EPYC, Intel Xeon).", "a search by a learned potential (OrbMol-v2, with a cheap continuum), with single points by B3LYP-D4 in C-PCM water in PySCF (25 atoms): 174 s on 16 vCPUs (AMD EPYC).", "def2-TZVPD single points in PySCF, in three functionals in SMD water, 4 runs (61 to 63 atoms): 753 to 1,420 s each on 32 vCPUs (AMD EPYC, Intel Xeon).", "a search by a learned potential (OrbMol-v2, with a cheap continuum), with single points and forces by B3LYP-D4 in C-PCM water in PySCF (39 atoms): 1,025 s on 16 vCPUs (AMD EPYC).", "relaxation of the likeliest forms by B3LYP-D4 in C-PCM water, in PySCF (36 atoms): 872 s on 16 vCPUs (AMD EPYC).", "def2-TZVPD single points in PySCF, in four functionals in SMD water, and in ωB97M-V also in C-PCM and a vacuum, 4 runs (27 to 30 atoms): 520 to 726 s each on 8 vCPUs (AMD EPYC).", "relaxation with outer waters by B3LYP-D4 in C-PCM water, in PySCF, 2 runs (63 atoms): 644 to 1,219 s each on 32 vCPUs (AMD EPYC, Intel Xeon)."]}